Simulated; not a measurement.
{"formula": "Sc6NiRu2", "space_group": "Fmmm", "property": "relaxed structure and formation energy", "method": {"name": "r²SCAN", "program": "dft", "known_error": "On magnetic metals in our tests, it missed measured formation enthalpies by 0.08 eV per atom and volumes by 2% on average. Its competing phases and elements may have used any of our builds. Put on one zero, their energies agreed within 0.13 meV per atom in nine of ten, but about one magnetic run in fifty ended in another state."}, "notes": ["A learned potential took the relaxation's first steps, and DFT finished it. No distortion of lower symmetry was looked for, except any that an order of spins or orbitals brings, so the crystal may be unstable against one.", "The hull is built from a list of measured and predicted phases of these elements, in the same method. Most of those were relaxed by a learned potential and then loosely by DFT, which in a few left the potential's cell as it was.", "In our tests the cohesive energies of 22 transition metals missed by 0.4 eV per atom on average, and a compound carries its elements' errors in proportion.", "The states at the Fermi level are averaged over about 0.1 eV.", "A label such as Sc1 counts that element's sites, in the structure's order.", "The formation energy is relative to hcp Sc (ferromagnetic in r²SCAN, unlike the real metal; the moments lower that metal by about 40 meV per Sc atom), ferromagnetic fcc Ni and hcp Ru.", "Our list of phases has no other structure of this formula, so none was compared.", "r²SCAN can give a metal moments that are too large, or that the real one lacks, and can choose the wrong order."], "structure": {"cell": {"a": 4.533, "b": 11.455, "c": 13.603}, "sites": [["Sc", "8h", 0, 0.3656, 0], ["Sc", "16m", 0, 0.1342, 0.1667], ["Ni", "4a", 0, 0, 0], ["Ru", "8i", 0, 0, 0.3347]], "relaxed_in": "r²SCAN", "before_relaxation": {"source": "a calculated one from the Alexandria database", "space_group": "Fmmm", "cell": {"a": 4.535, "b": 11.636, "c": 13.546}, "sites": [["Sc", "8h", 0, 0.3665, 0], ["Sc", "16m", 0, 0.1344, 0.1664], ["Ni", "4a", 0, 0, 0], ["Ru", "8i", 0, 0, 0.3344]]}}, "values": {"formation_energy_eV_per_atom": -0.412, "energy_above_hull_meV_per_atom": 38, "cohesive_energy_eV_per_atom": 5.01, "band_gap_eV": 0.0, "states_at_fermi_level_per_eV_per_atom": 0.38, "unenhanced_sommerfeld_coefficient_mJ_per_K2_per_mol_of_atoms": 0.89, "density_g_per_cm3": 4.99, "volume_Å3_per_atom": 19.62, "magnetic_order": "ferromagnetic", "kind_of_order_is_decided_in_this_method": true, "net_moment_μB_per_formula_unit": 1.89, "dimensions_of_bonding": 3, "is_polar": false, "nearest_neighbours_Å": {"Sc–Ru": 2.73, "Sc–Ni": 2.74}, "neighbours": {"Sc1": "2 Ru at 2.73 Å, 2 Ni at 2.74 Å and 9 Sc (1 at 3.08, 4 at 3.21 and 4 at 3.49 Å)", "Sc2": "3 Ru (2 at 2.74 and 1 at 2.75 Å), 1 Ni at 2.74 Å and 9 Sc at 3.07 to 3.49 Å", "Ni": "8 Sc at 2.74 Å and 4 Ru at 3.19 Å", "Ru": "8 Sc (2 at 2.73, 4 at 2.74 and 2 at 2.75 Å) and 2 Ni at 3.19 Å"}, "shortest_distances_of_other_pairs_Å": {"Ru–Ru": 3.23}, "lowest_mixture_of_other_formulas": [{"formula": "Sc2Ru", "space_group": "I4/mmm", "share_of_atoms": 0.667, "formation_energy_eV_per_atom": -0.506, "structure_is_from": "OQMD"}, {"formula": "Sc2Ni", "space_group": "Pnma", "share_of_atoms": 0.333, "formation_energy_eV_per_atom": -0.337, "structure_is_by_analogy": true}], "energy_above_that_mixture_meV_per_atom": 38}, "run_times": {"relaxation_and_ground_state": ["The learned potential PET-OMat, first guess at the structure, which DFT may not use (9 atoms): 9 s on 4 vCPUs (AMD EPYC).", "r²SCAN single point, 3 runs (9 atoms): from 13 s (192 k-points, light settings) to 24 s (192 k-points, spin-polarised, light settings) on 4 vCPUs (AMD EPYC), summing to 53 s.", "r²SCAN single point, 9 runs (spin-polarised): from 16 s (18 atoms, 96 k-points, light settings) to 2.3 min (36 atoms, 160 k-points) on 16 vCPUs, summing to 5.9 min.", "r²SCAN relaxation, 3 runs (spin-polarised): from 15 s (9 atoms, 256 k-points, 5 steps) to 66 s (36 atoms, 54 k-points, 5 steps) on 16 vCPUs (AMD EPYC), summing to 2.1 min.", "r²SCAN single point with band energies (9 atoms, 640 k-points, bands at 218 k-points, spin-polarised): 30 s on 16 vCPUs (AMD EPYC).", "Together these used 2.3 vCPU-hours."]}}